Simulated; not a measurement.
{"formula": "Ta2FeNi9", "space_group": "P4/mmm", "property": "orbital make-up of the electronic states", "method": {"name": "r²SCAN, with Löwdin's projections of the states", "program": "our DFT code", "known_error": "In our tests on 61 crystals, our DFT code and VASP agreed within 0.05 eV on a centre and 1 point on a share nine times in ten, but another choice of orbitals often changes a share by 10 to 60% of itself, and typically moves a centre by 0.1 eV, or by 0.3 for an early metal's d and 0.7 for a metal's p."}, "notes": ["Our DFT code projects the states on free atoms' orbitals, made orthogonal by Löwdin's method, and our own script averages over energy, so counts and shares are approximate.", "A shell's centre is the mean energy of the middle 80% of its filled states, over all its element's atoms, and its marks are the means around their 10% and 90% points. Its count includes its share of the bonds, so a formally empty shell has one too.", "Energies are from the Fermi level, and states are counted down to −12 eV, or −17 for Ta 5d. A shell may have gaps between its marks, so its centre is a mean and needn't be a level. Weight in a distant band can pull a mark far out, and the centre too.", "Densities of states are of both spins, and are converged to about 5%, except beside narrow peaks and in dips. Those at the Fermi level are averaged over about 0.1 eV, so beside a steep edge they take in its tail.", "The rest of the states lies in shells that aren't named, such as most elements' outer s, or in no orbital, as between the atoms. Most metals' empty p shells aren't projected on, so their neighbours' counts and shares take in part of that weight.", "These states are calculated without spin–orbit coupling, which would split Ta 5d.", "The remaining notes are on the crystal's structure and ground state.", "r²SCAN puts the magnetic metals Cr, Fe and Co too low in energy beside many of their compounds, so one that has been made can seem unstable, most of all where that element is among its competing phases.", "r²SCAN can give a metal moments that are too large, or that the real one lacks, and can choose the wrong order."], "values": {"filled_shells": {"Ta 5d": {"electrons_per_atom": 4.1, "centre_eV": -4.17, "lower_mark_eV": -6.0, "upper_mark_eV": -1.7}, "Fe 3d": {"electrons_per_atom": 6.5, "centre_eV": -4.04, "lower_mark_eV": -5.7, "upper_mark_eV": -1.5}, "Ni 3d": {"electrons_per_atom": 8.8, "centre_eV": -2.81, "lower_mark_eV": -4.7, "upper_mark_eV": -1.4}}, "states_at_the_fermi_level_per_eV_per_atom": 0.71, "mean_states_per_eV_per_atom_in_ranges_from_the_fermi_level": {"−1.5 to 0 eV": 0.66, "−0.3 to 0 eV": 0.32, "0 to 0.3 eV": 1.64, "0 to 1.5 eV": 1.02}, "shares_at_the_fermi_level_percent": {"Ni 3d": 40, "Ta 5d": 23, "Fe 3d": 19, "the rest": 17}, "states_at_the_fermi_level_per_eV_per_atom_of_its_element": {"Ta 5d": 0.99, "Fe 3d": 1.64, "Ni 3d": 0.38}}, "structure": {"cell": {"a": 3.607, "c": 10.757}, "sites": [["Ta", "2g", 0, 0, 0.3256], ["Fe", "1a", 0, 0, 0], ["Ni", "1c", 0.5, 0.5, 0], ["Ni", "2e", 0, 0.5, 0.5], ["Ni", "2h", 0.5, 0.5, 0.3328], ["Ni", "4i", 0, 0.5, 0.1617]], "relaxed_in": "r²SCAN", "starting_structure": "a calculated one from the Alexandria database"}, "ground_state": {"method": "r²SCAN", "program": "our DFT code", "energy_above_hull_meV_per_atom": 70, "magnetic_order": "ferromagnetic"}, "notes_on_the_results": {"notes": ["Within 1.5 eV of the Fermi level the density of states, per eV and atom and averaged over about 0.1 eV, is highest (1.85) at +0.20 eV. It stays above half of that from +0.03 to +0.78 eV. Within 1.5 eV of the Fermi level it is lowest (0.10) at −0.35 eV."]}, "run_times": {"this_property": ["Our DFT code, r²SCAN single point with density of states (12 atoms, 400 k-points, 1,944-point k-mesh for the density of states, spin-polarised): 90 s on 16 vCPUs (Intel Xeon)."]}}